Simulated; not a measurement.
{"formula": "CuNiSbS3", "space_group": "P2_12_12_1", "property": "point defect", "of": {"defect": "Cu on Ni's site"}, "method": {"name": "r²SCAN supercell at one k-point, searched from several starting structures in PBEsol, corrected for its size, and set against HSE06's band edges", "program": "VASP 6.6.1, with our DFT code for the band edges and the permittivity, and pydefect 0.10.1 for the correction", "known_error": "This sort of defect wasn't checked systematically, but donors' levels deeper than 0.1 eV were 0.4 eV from measured ones on average, and anion vacancies' 0.6 eV; formation energies were 0.5 eV off for Schottky and Frenkel pairs, nearly all in halides, and a like calculation of neutral oxygen vacancies was 0.8 eV off."}, "notes": ["Charges from +1 to −3 were calculated, in a supercell of 96 atoms whose images lie 12.3 Å apart. There, at one mean-value k-point, away from Γ, VASP relaxed 15 defect structures with PBEsol, and then, with r²SCAN, the best at each charge that the defect held. A relaxation stops, often at its first step in the second functional, once it is predicted to gain under 4 meV more in the first or 8 meV in the second, and that gain is counted. One that runs out of steps may have up to 50 meV left. The size correction (after Kumagai and Oba) uses a static permittivity of 22 to 29 by axis, from our DFT code's perturbation theory with r²SCAN. That functional gives this crystal a direct gap of only 0.50 eV, so the permittivity is a rough one, from a coarse k-mesh that avoids the points of high symmetry.", "Each charge's spin was chosen at a k-point that splits degenerate levels, and in PBEsol unless another came close there, so a higher one may be the true one. Only the nearest neighbours are listed, so longer bonds may be left out.", "The remaining notes are on the crystal's structure and ground state.", "r²SCAN puts Cu's and Ag's filled d levels too high, so such a compound's gap is typically 0.6 to 1.1 eV too narrow, and can close."], "caution": "Some of these results are doubtful; see the notes after them.", "values": {"host_band_gap_eV": 1.42, "stable_charges": [0, -1], "further_charges_may_be_stable": true, "transition_levels": [{"charges": "0/-1", "above_valence_band_eV": 1.0, "below_conduction_band_eV": 0.42}], "formation_energy_with_fermi_level_at_valence_band_top_eV": {"0": 0.41, "-1": 1.41}, "formation_energy_with_fermi_level_in_mid_gap_eV": 0.41, "growth_for_these_energies": {"favours_the_defect": "most", "chemical_potentials_from_elements_at_0_K_eV": {"Cu": -0.38, "Ni": -0.63}, "in_equilibrium_with": ["solid Ni₃S₄ from the Materials Project", "solid Sb₂S₃ from the Materials Project", "solid Cu₉Sb₄S₁₂ (structure by analogy)"]}, "opposite_growth": {"chemical_potentials_from_elements_at_0_K_eV": {"Cu": -0.36, "Ni": -0.52}, "in_equilibrium_with": ["solid Ni₃S₄ from the Materials Project", "solid Sb₂S₃ from the Materials Project", "solid NiSbS from the Materials Project"], "adds_to_formation_energy_eV": 0.1}, "unpaired_electrons": {"0": 1, "-1": 0}}, "structure": {"cell": {"a": 4.907, "b": 7.44, "c": 12.326}, "sites": [["Cu", "4a", 0.0201, 0.1209, 0.4366], ["Ni", "4a", 0.0081, 0.6291, 0.7488], ["Sb", "4a", 0.0458, 0.1275, 0.1331], ["S", "4a", 0.2146, 0.1253, 0.9094], ["S", "4a", 0.223, 0.6296, 0.9075], ["S", "4a", 0.2191, 0.3768, 0.7045]], "relaxed_in": "r²SCAN", "starting_structure": "a calculated one from the Materials Project"}, "ground_state": {"method": "r²SCAN", "program": "our DFT code", "energy_above_hull_meV_per_atom": 0, "magnetic_order": "none"}, "notes_on_the_results": {"notes": ["Aligned by the mean electrostatic potential, HSE06's valence-band top lies 0.59 eV below r²SCAN's, and its conduction-band bottom 0.35 eV above r²SCAN's, whose gap is 0.48 eV with the supercell's settings. These values leave out spin–orbit coupling, which narrows the ground state's gap by 0.02 eV. Unless it is said below, a deep level stays put while those edges move, so its depth changes by that edge's shift.", "It isn't clear whether one of its orbitals shifts with a band edge from r²SCAN to HSE06, which leaves its donor level (between 0.83 and 1.42 eV below the conduction-band bottom) unsettled.", "At a charge of −1, it has 4 S at 2.32 to 2.36 Å, where Ni had 4 S at 2.23 Å. At a charge of 0, with one unpaired electron, it has 4 S at 2.31 to 2.34 Å, where Ni had 4 S at 2.23 Å. At a charge of +1, it has 4 S at 2.29 to 2.32 Å, where Ni had 4 S at 2.23 Å.", "At a charge of +1 the defect can capture an electron from the conduction-band bottom, which frees 0.83 eV. Its luminescence isn't settled, since its level (+1/0) turns on whether one of its orbitals moves with a band edge, which is in doubt, so these numbers are only for information. The atoms then move, by 1.4 amu^½ Å in mass-weighted distance, and give 0.05 eV to phonons, so the emission peaks at 0.78 eV. Of that relaxation, 0.02 eV is the correction for the cell's size, mostly for the ions' polarisation beyond it. The motion and its forces are only those within the cell. They relax too little within the cell for the phonons' energy to be told from noise, but by a classical estimate the band is 0.12 eV wide at half its height at 300 K. As it came, that energy is 21 meV, for a Huang–Rhys factor of 2.5, which is only for information. The two states' parabolas cross 2.9 eV up, which is the classical barrier to capture without light. Any error in HSE06's gap passes into these energies.", "Where Cu has a partly filled d or f shell, its levels are less sure, since r²SCAN misplaces such a shell. This method has missed carriers that trap themselves on low-spin Co in its oxides, so it may miss one on Ni here, and a level near a band edge may in truth be deeper. Not every starting structure settled in the search for a distortion that traps a hole at a charge of −1, so a lower state at a charge of 0 may have been missed.", "The energy at a charge of +1 turns on whether one of its orbitals shifts with a band edge from r²SCAN to HSE06, so neither that nor its levels are settled. Whether a charge more positive than 0 is stable isn't known, since that turns on an energy that this method can't give.", "These numbers aren't settled, and are only for information. With the Fermi level at the valence-band top, the formation energy came out at −0.18 eV at a charge of +1. Counted from the valence-band top, the runs put the level (+1/0) at 0.59 eV.", "With the Fermi level less than 0.01 eV below the conduction-band bottom its energy is below zero, so it would form until it had pushed the Fermi level back."]}, "run_times": {"this_property": ["Our DFT code, r²SCAN single point (24 atoms, 24 k-points): 29 s on 4 vCPUs (AMD EPYC).", "Our DFT code, HSE06 single point with band energies (24 atoms, 54 k-points, bands at 5 k-points): 7.3 min on 32 vCPUs (AMD EPYC).", "Our DFT code, r²SCAN single point with band energies (24 atoms, 48 k-points, bands at 4 k-points): 46 s on 4 vCPUs (AMD EPYC).", "Our DFT code, r²SCAN DFPT permittivity and Born charges with their ground state (24 atoms, 30 k-points): 20 min on 16 vCPUs (AMD EPYC).", "Our DFT code, r²SCAN DFPT Γ-point phonons with their ground state (24 atoms, 30 k-points): 3.2 h on 16 vCPUs (AMD EPYC).", "pydefect, finite-size charge corrections, 16 runs: 2 to 3 s each on 4 vCPUs (AMD EPYC), summing to 45 s.", "Its runs, timed or not, include those on the perfect crystal, and any on an element, but not those behind its hull of competing phases."]}}